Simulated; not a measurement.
{"formula": "Sc2Co2Zn", "space_group": "C2/c", "property": "magnetic ground state among collinear orders", "method": {"name": "r²SCAN", "program": "dft", "known_error": "On metals of V to Ni other than oxides and halides in our tests, it told rightly whether a magnet has a net moment or is an antiferromagnet in 82 of 96, made strong magnets' net moments 14% too large on average, and gave moments to 13 of 22 that have no magnetic order. Its competing phases and elements may have used any of our builds. Put on one zero, their energies agreed within 0.13 meV per atom in nine of ten, but about one magnetic run in fifty ended in another state."}, "notes": ["The moments are spins alone, and a site's is that within a sphere whose radius is about 0.4 of its atom's shortest bond.", "r²SCAN puts the magnetic metals Cr, Fe and Co too low in energy beside many of their compounds, so one that has been made can seem unstable, most of all where that element is among its competing phases.", "Plain r²SCAN's moments in the antiferromagnetic metals that we tested were about right where the measured ones are large, but 1 to 2 μB too high where those are about 2 μB or less. Plain r²SCAN also gives moments, small or large, to many metals that have no magnetic order."], "caution": "Some of these results are doubtful; see the notes after them.", "structure": {"cell": {"a": 9.002, "b": 4.954, "c": 7.347, "beta": 106.79}, "sites": [["Sc", "8f", 0.147, 0.1555, 0.1462], ["Co", "8f", 0.1424, 0.3501, 0.5088], ["Zn", "4e", 0, 0.6568, 0.25]], "relaxed_in": "r²SCAN", "starting_structure": "a calculated one from the Alexandria database"}, "values": {"magnetic_order": "antiferromagnetic", "kind_of_order_is_decided_in_this_method": true, "net_moment_μB_per_formula_unit": 0.0, "site_moments_μB": {"Co": [0.88, -0.88]}, "list_of_orders": [{"order": "the ground state's order (spins opposed in all of the Co–Co pairs at 2.90 Å, none at 3.87 Å and all at 4.29 Å)", "energy_meV_per_magnetic_atom": -1.5}, {"order": "spins opposed in none of the Co–Co pairs at 2.90 Å, all at 3.87 Å and none at 4.29 Å", "energy_meV_per_magnetic_atom": -0.5}, {"order": "parallel spins", "energy_meV_per_magnetic_atom": 0}, {"order": "spins opposed in all of the Co–Co pairs at 2.90 Å, all at 3.87 Å and all at 4.29 Å", "energy_meV_per_magnetic_atom": 0.9}]}, "ground_state": {"method": "r²SCAN", "program": "dft", "energy_above_hull_meV_per_atom": 108}, "notes_on_the_results": {"notes": ["By their coarse meshes of k-points, the list's energies can be several meV off.", "Another structure of this formula, one from Alexandria in space group Immm, lies 32 meV per atom below the crystal.", "Spins are parallel out to 2.21 Å, and opposed in all of the Co–Co pairs at 2.93 Å and in none at 3.92 Å. The spins form (1 0 −1) layers 1.5 to 1.7 Å apart, two up and two down.", "This is the lowest state found from 12 collinear starts. The list's distances and energies, per Co, are from rougher runs with fewer k-points, on the structure relaxed from parallel spins. With the two compared states relaxed and with the full k-points, this state lies 4.3 meV per Co below parallel spins. The list leaves out further states, from +12.2 up."]}}